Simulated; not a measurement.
{"formula": "Y6Ni20P13", "space_group": "P-6", "property": "surface energy and work function", "of": {"face": "(1 1 -2 0)", "terminations": ["YP, with Ni at 0.33 Å and Ni at 0.52 Å beneath it as cut", "Ni3P, with Ni at 0.10 Å beneath it as cut"]}, "method": {"name": "r²SCAN on a slab", "program": "dft", "known_error": "In our r²SCAN tests, work functions were 0.2 eV too low on average and up to 0.7 (37 faces of 16 crystals), and five elements' mean surface energies within 21% of measurement; compounds' are untested."}, "notes": ["The slab has no spin, so any moment that Ni would take up at the face is left out.", "The surface stress is rough: in our test on one face of a metal, it went from 0.8 to 1.9 N/m with the mesh and the thickness.", "The cut breaks 17.2 Y–Ni (2.91 to 3.11 Å), 15.9 Ni–P (2.13 to 2.64 Å), 13.5 Ni–Ni (2.58 to 2.80 Å) and 9.8 Y–P (2.89 to 2.92 Å) bonds per nm², for the two new faces together.", "The slab's two sides differ, so its energy and stress are their means, and any pair of numbers is in the order of the terminations.", "The slab is bare and stoichiometric. A learned potential (PET-OMat) chose its cut and starting positions, from which r²SCAN relaxed it, with its middle held. A reconstruction may have been missed, and no other thickness was tried."], "structure": {"cell": {"a": 12.578, "c": 3.743}, "sites": [["Y", "3j", 0.1365, 0.5215, 0], ["Y", "3k", 0.1971, 0.1457, 0.5], ["Ni", "1a", 0, 0, 0], ["Ni", "1d", "1/3", "2/3", 0.5], ["Ni", "3j", 0.1053, 0.7504, 0], ["Ni", "3j", 0.3477, 0.0928, 0], ["Ni", "3j", 0.5622, 0.1383, 0], ["Ni", "3k", 0.0783, 0.3112, 0.5], ["Ni", "3k", 0.4214, 0.4038, 0.5], ["Ni", "3k", 0.5184, 0.262, 0.5], ["P", "1e", "2/3", "1/3", 0], ["P", "3j", 0.0517, 0.1963, 0], ["P", "3j", 0.3844, 0.2867, 0], ["P", "3k", 0.1899, 0.7203, 0.5], ["P", "3k", 0.4349, 0.0563, 0.5]], "relaxed_in": "r²SCAN", "starting_structure": "a calculated one from the Materials Project", "slab": {"atoms": 78, "thickness_A": 12.6, "surface_cell": {"a": 3.74, "b": 21.79, "gamma": 90.0}}}, "values": {"mean_surface_energy_J_per_m2": 1.74, "work_function_eV": [3.82, 4.43], "mean_tensile_surface_stress_averaged_over_directions_N_per_m": 0.7, "outer_atoms_move_out_from_slab_middle_A": [{"P": 0.01, "Y": -0.2}, {"Ni": {"least": -0.21, "greatest": -0.1}, "P": 0.39}]}, "ground_state": {"method": "r²SCAN", "program": "dft", "energy_above_hull_meV_per_atom": 0, "magnetic_order": "none"}, "notes_on_the_results": {"notes": ["Another cut of this face gives 1.78 J/m², as the mean of its two sides."]}, "run_times": {"this_property": ["The learned potential PET-OMat, first guess at the structure, which DFT may not use (39 atoms): 8 s on 4 vCPUs (AMD EPYC).", "The learned potential PET-OMat, screening and relaxations of candidate slabs, 5 runs: from 9 s (at most 112 atoms) to 4.7 min (at most 112 atoms, 2 faces) on 16 vCPUs (AMD EPYC), summing to 14 min.", "r²SCAN relaxation in a fixed cell, 6 runs (cell with vacuum): from 59 s (39 atoms, 30 k-points, 5 steps) to 19 min (117 atoms, 20 k-points, 10 steps) on 16 vCPUs (AMD EPYC), summing to 38 min.", "r²SCAN single point, 10 runs: from 75 s (39 atoms, 75 k-points, cell with vacuum) to 8.3 min (117 atoms, 30 k-points, cell with vacuum) on 16 vCPUs (AMD EPYC), summing to 40 min.", "Together these used 25 vCPU-hours.", "These runs were for 6 cuts of its faces together."]}}